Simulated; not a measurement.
{"formula": "Cs3Li2SnI9", "space_group": "P-3m1", "property": "Mössbauer parameters", "of": {"nucleus": "119Sn"}, "method": {"name": "r²SCAN+rVV10", "program": "dft", "known_error": "In our tests its isomer shifts missed 27 measured ones by 0.12 mm/s on average, and its splittings were typically a quarter off, and too large for tin(II)."}, "notes": ["The parameters are for atoms at rest. Velocities are for the γ ray of 23.87 keV. The splitting has the sign of eQVzz, for the excited level's tabulated quadrupole moment Q of −132 mb (Stone, IAEA, INDC(NDS)-0833, 2021).", "The isomer shift is against CaSnO₃ or SnO₂, from the density at the nucleus by a straight line that is fitted to the measured shifts of 27 sites. How well it ranks similar crystals hasn't been tested.", "Spin–orbit coupling is left out, which can move the gradients at and beside Sn and I. In our tests it moved some heavy elements' by next to nothing, and Bi's in Bi₂Se₃ by over half.", "The remaining notes are on the crystal's structure and ground state.", "The ground state's two gaps alone don't show whether spin–orbit coupling has inverted the bands."], "caution": "The crystal's structure or ground state is in some doubt; see the notes after the results.", "values": {"sites": {"Sn": {"isomer_shift_mm_per_s": 1.52, "quadrupole_splitting_mm_per_s": -0.02, "Vzz_1e21_V_per_m2": 0.24, "asymmetry": 0, "Vzz_axis": "along c"}}}, "structure": {"cell": {"a": 8.36, "c": 10.184}, "sites": [["Cs", "1a", 0, 0, 0], ["Cs", "2d", "1/3", "2/3", 0.318], ["Li", "2d", "1/3", "2/3", 0.8934], ["Sn", "1b", 0, 0, 0.5], ["I", "3e", 0.5, 0, 0], ["I", "6i", 0.1626, 0.8374, 0.6624]], "relaxed_in": "r²SCAN+rVV10", "starting_structure": "a calculated one from the Alexandria database"}, "ground_state": {"method": "r²SCAN+rVV10", "program": "dft", "energy_above_hull_meV_per_atom": 41, "magnetic_order": "none"}, "notes_on_the_results": {"notes": ["By Löwdin's projections, Sn's valence shell holds 1.33 s and 2.09 p electrons, of which the p orbital along the axis of Vzz holds 0.70 electrons, and the two across it 0.70 each on average. These counts move charge from anions to cations, so they compare only between sites with like neighbours, and to about 0.03 electron. In our tests an imbalance of under 0.2 electron followed the gradient poorly. In a few test crystals an s electron was worth about +3.6 mm/s of shift, and a p electron −0.4.", "The remaining notes are on the crystal's structure and ground state.", "In r²SCAN+rVV10, a gap as narrow as this crystal's is often half the real one, or less."]}, "run_times": {"this_property": ["r²SCAN+rVV10 single point with electric field gradients (15 atoms, 100 k-points): 10 s on 16 vCPUs (AMD EPYC).", "r²SCAN+rVV10 single point (15 atoms, 100 k-points): 15 s on 16 vCPUs (Intel Xeon).", "Together these used 6.7 vCPU-minutes."]}}